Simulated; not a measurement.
{"formula": "Sr3IO7", "space_group": "Cm", "property": "effective masses", "method": {"name": "r²SCAN without spin–orbit coupling or phonons, as the bare bands' conductivity masses, averaged over each edge's carriers at 300 K", "program": "The DFT code and BoltzTraP2 26.3.1"}, "notes": ["A carrier's mass is the harmonic mean over directions.", "The distance to the next band is the least at one k-point, among the states within 0.1 eV of the edge.", "The moments are held in their order, which a real crystal may have lost at 300 K. Another order, even of nearly the same energy, can halve or double a heavy mass.", "Values are capped at 50 mₑ. A heavier mass is only rough, and the interpolation's noise can make it far too light.", "The remaining notes are on the crystal's structure and ground state.", "Where the moments lie on non-metals, the gap in r²SCAN can be far narrower than a hybrid functional's.", "r²SCAN can choose the wrong magnetic order, or give one to a crystal that really has none."], "caution": "Some of these results are doubtful; see the notes after them.", "structure": {"cell": {"a": 8.128, "b": 7.952, "c": 6.237, "beta": 122.29}, "sites": [["Sr", "2a", 0, 0, 0], ["Sr", "4b", 0.0024, 0.28, 0.5056], ["I", "2a", 0.4965, 0, 0.0001], ["O", "2a", 0.3445, 0, 0.1488], ["O", "2a", 0.6559, 0, 0.8605], ["O", "2a", 0.9765, 0, 0.6004], ["O", "4b", 0.1462, 0.3244, 0.2288], ["O", "4b", 0.3455, 0.17, 0.7652]], "relaxed_in": "r²SCAN", "starting_structure": "a calculated one from the Alexandria database"}, "values": {"electron_mass_mₑ": "over 50", "electron_masses_by_direction_mₑ": {"along b": 46, "at 4° from the normal to the ab plane": "over 50", "at 4° from a": "over 50"}, "electron_density_of_states_mass_mₑ": 20, "effective_density_of_conduction_states_at_300_K_per_cm3": 2.3e+21, "distance_to_the_next_conduction_band_of_its_spin_eV": 1.29, "hole_mass_mₑ": 10, "hole_masses_by_direction_mₑ": {"at 5° from the normal to the bc plane": 7.2, "along b": 9.5, "at 5° from c": 18}, "hole_density_of_states_mass_mₑ": 7.4, "effective_density_of_valence_states_at_300_K_per_cm3": 5.1e+20, "distance_to_the_next_valence_band_of_its_spin_eV": 0.06}, "ground_state": {"method": "r²SCAN", "program": "dft", "energy_above_hull_meV_per_atom": 160, "magnetic_order": "antiferromagnetic"}, "notes_on_the_results": {"notes": ["Electrons: 46.1 mₑ along b, 110 at 4° from the normal to the ab plane and 380 at 4° from a, with a harmonic mean of 89. Their density-of-states mass, with all bands and valleys, is 20.2 mₑ. At the edge's own wavevector, the next band of its spin lies 1.54 eV higher. Among the states within 0.1 eV of the edge, that vertical distance falls to about 1.29 eV.", "The gap of these bands, 1.43 eV, is well under HSE06's, 2.90, so their edges may be other states than the real ones, or have other shapes.", "The magnetic cell is twice as large as the crystal's primitive cell. That folds the bands, so the next band can be the same one, brought from another wavevector."], "on_the_method": {"known_error": "We have no test on magnets or on bands as narrow as its electrons' and holes', whose masses depend strongly on the functional, and whose real carriers often hop as small polarons."}}, "run_times": {"this_property": ["r²SCAN single point with band energies, 5 runs (22 atoms, 128 k-points, spin-polarised): from 46 s (bands at 1 k-point) to 3.9 min (bands at 320 k-points) on 16 vCPUs (Intel Xeon), summing to 8.9 min.", "BoltzTraP2, band interpolation and Boltzmann transport (22 atoms, 14 bands, 129 irreducible k-points): 5 s on 4 vCPUs (Intel Xeon).", "Together these used 2.4 vCPU-hours."]}}